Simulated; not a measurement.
{"formula": "Ba2Pd12As7", "space_group": "P-3", "property": "Bader charges", "method": {"name": "r²SCAN, with Bader's analysis of the density", "program": "our DFT code", "known_error": "In our tests on over 100 crystals, our DFT code's and VASP's mean charges of an element differed by 0.01 e in the median, and by about 0.3 e at most, in perchlorates, where our DFT code's match a calculation with all the electrons."}, "notes": ["Sites are numbered by element in the order of the structure's list, and are given only where an element's atoms differ by 0.05 e or more.", "A Bader charge is not an oxidation state: in a salt it's usually smaller, and in an alloy it also counts how the atoms share the space.", "Our own script averages the atoms' charges, and gives any maximum of the density on a bond between two like atoms of a non-metal or metalloid to those atoms.", "Electrons between the atoms, as in an electride, count as an atom's unless the density has a maximum there."], "structure": {"cell": {"a": 10.155, "c": 4.237}, "sites": [["Ba", "2d", "1/3", "2/3", 0.254], ["Pd", "6g", 0.0533, 0.4315, 0.7502], ["Pd", "6g", 0.1115, 0.2469, 0.2782], ["As", "1a", 0, 0, 0], ["As", "6g", 0.1037, 0.704, 0.7546]], "relaxed_in": "r²SCAN", "starting_structure": "a calculated one from the Alexandria database"}, "values": {"mean_charges_e": {"Ba": 1.27, "Pd": -0.14, "As": -0.12}, "charges_of_unlike_sites_e": {"Pd1": -0.22, "Pd2": -0.07, "As1": 0.21, "As2": -0.17}, "mean_basin_volumes_Å3": {"Ba": 23.3, "Pd": 17.5, "As": 17.4}}, "ground_state": {"method": "r²SCAN", "program": "our DFT code", "energy_above_hull_meV_per_atom": 35, "magnetic_order": "none"}, "run_times": {"this_property": ["Our DFT code, r²SCAN single point with Bader charges (21 atoms, 300 k-points): 39 s on 16 vCPUs (Intel Xeon)."]}}